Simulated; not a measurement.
{"formula": "Cs2MnNp2Se6", "space_group": "C2/m", "property": "refractive index and optical absorption", "method": {"name": "r²SCAN+rVV10 by independent particles, moved to HSE06's gap, without excitons, local fields, phonons or spin–orbit coupling", "program": "dft", "known_error": "We have no test on magnets, and in our tests on 54 other crystals with direct gaps over 1.2 eV, it missed the refractive index measured below the gap by 3% on average."}, "notes": ["Spin–orbit coupling, which is left out, splits a partly filled f shell, and may change the gap and this spectrum markedly.", "The onsets share the error of HSE06's gap. We have no test on such magnets, and in our tests on four magnetic dioxides of actinides HSE06 missed the measured gap by 0.3 eV on average.", "The remaining notes are on the crystal's structure and ground state.", "A partly filled 5f shell has several states in r²SCAN, and a calculation can end in one that is up to 0.1 eV per atom above the lowest, with another gap and another ranking of the magnetic orders.", "The ground state's moments on neptunium are the spins alone, without the orbital moments that spin–orbit coupling brings. The real moments on neptunium, and their order, may be quite different, or they may vanish.", "r²SCAN puts the filled 5f levels of neptunium too high and the empty ones too low, so the real gap may be much wider than r²SCAN's.", "r²SCAN+rVV10 can choose the wrong magnetic order, or give one to a crystal that really has none."], "caution": "Some of these results are doubtful; see the notes after them.", "structure": {"cell": {"a": 7.095, "b": 12.212, "c": 8.802, "beta": 105.43}, "sites": [["Cs", "4g", 0, 0.1662, 0], ["Mn", "2c", 0, 0, 0.5], ["Np", "4h", 0, 0.333, 0.5], ["Se", "4i", 0.2684, 0, 0.3197], ["Se", "8j", 0.2253, 0.1635, 0.6813]], "relaxed_in": "r²SCAN+rVV10", "starting_structure": "a calculated one from the Alexandria database"}, "values": {"refractive_index_at_long_wavelengths": 2.36, "electronic_permittivity": 5.59, "refractive_index_at_589_nm": 2.46, "refractive_index_at_589_nm_by_polarisation": {"at 27° from a": 2.29, "nearly perpendicular to the ab plane": 2.3, "at 27° from b": 2.76}, "birefringence_at_long_wavelengths": 0.285, "birefringence_at_589_nm": 0.476, "abbe_number": null, "onset_of_direct_absorption_at_1_per_μm_eV": 1.88, "onset_above_band_gap_eV": 0.03, "onset_of_direct_absorption_at_10_per_μm_eV": 2.0, "direct_absorption_at_589_nm_per_μm": 2.9, "efficiency_of_an_ideal_solar_cell_0.5_μm_thick_by_direct_absorption_percent": 24.6}, "ground_state": {"method": "r²SCAN+rVV10", "program": "dft", "energy_above_hull_meV_per_atom": 47, "magnetic_order": "antiferromagnetic"}, "notes_on_the_results": {"notes": ["Every transition is moved up by 1.01 eV, which makes the least direct gap 1.88 eV, as in HSE06. The band gap in HSE06 is 1.85 eV, and without phonons nothing is absorbed between the two.", "The transition across r²SCAN+rVV10's least direct gap is forbidden or nearly so: its Kane energy 2|p|²/m is under 0.01 eV. No transition at that point up to 3.0 eV higher has a mean Kane energy of 1 eV.", "Some polarisation reaches 1 per μm at 1.88 eV, and at 2.32 eV all of them do, a spread of 0.44 eV. The first polarisation lies at 44° from a and the last at 16° from c, 75° apart.", "Up to 9 eV, the mean ε₂, smoothed by 0.1 eV, has peaks of 1.7 at 2.0 eV, 5.6 at 5.4 eV and 6.4 at 8.4 eV.", "Light of 589 nm lies above the direct gap, so the index there is the real part of a complex one, which we haven't tested and which can change fast with the wavelength. The mean index doesn't rise from 656 nm to 486, where it is 2.92 and 2.32, so it has no Abbe number.", "Sunlight (AM1.5G) offers 18.2 mA/cm² above the band gap of 1.85 eV, of which a film 500 nm thick on a mirror, with no reflection at its front, absorbs 17.2. With only the radiative loss of a perfect absorber with that gap, a film's efficiency would be 24.6%. That is as uncertain as the absorption near the edge.", "The shift exceeds the gap that it corrects, so the strength of the absorption near the edge is uncertain. Where that absorption is strong, the index is uncertain too, even at long wavelengths. In a magnet one shift for all transitions is crude, and those within an ion's own shell, which colour many such crystals, are missing. Its magnetic order, with its orbitals, has less symmetry than the given structure, and so adds to any difference between polarisations. Domains, or warmth, would average that part out. With Np, spin–orbit coupling could lower the edge by anything from almost nothing to about 1.2 eV, and no value from this spectrum is corrected for that. If p, d or f levels of Np form a band edge, spin–orbit coupling mixes them, which can brighten a weak or forbidden transition, though not one that parity forbids, and can shrink the spread between polarisations. r²SCAN+rVV10 misplaces the f levels of Np, so the transitions from or to them are unreliable."]}, "run_times": {"this_property": ["HSE06 single point with band energies, with its SCF unconverged (22 atoms, 12 k-points, bands at 9 k-points, spin-polarised): 2.0 min on 32 vCPUs (AMD EPYC).", "HSE06 single point with band energies, 2 runs (22 atoms, 12 k-points, bands at 9 k-points, spin-polarised): 16 to 34 min each on 32 vCPUs (AMD EPYC).", "PBEsol+U single point, 2 runs (22 atoms, 4 k-points, spin-polarised): 13 s to 4.0 min each on 4 vCPUs (AMD EPYC).", "PBEsol+U search for the lowest filling of the orbitals (22 atoms, 4 k-points, spin-polarised, light settings): 2.5 min on 4 vCPUs (AMD EPYC).", "r²SCAN+rVV10 single point with independent-particle optics, with its SCF unconverged, 2 runs (22 atoms, 64 k-points, spin-polarised): 6.8 min (184 empty bands) and 7.8 min (1 k-point for the optics, 94 empty bands) on 16 vCPUs (AMD EPYC).", "r²SCAN+rVV10 single point with independent-particle optics, 2 runs (22 atoms, 64 k-points, spin-polarised): 25 min (1 k-point for the optics, 94 empty bands) and 66 min (184 empty bands, k·p interpolation between the k-points) on 32 vCPUs (Intel Xeon).", "Together these used 80 vCPU-hours."]}}